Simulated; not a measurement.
{"formula": "Rb2PoCl4", "space_group": "I4/mmm", "property": "spin–orbit splittings at the band edges", "method": {"name": "r²SCAN with spin–orbit coupling", "program": "dft", "known_error": "In our tests on 11 semiconductors with no atom heavier than tellurium, r²SCAN's split-off energies were typically 5% under the measured ones (in Carrier and Wei, arXiv:cond-mat/0403409), while its gaps are usually too narrow, and its spin splittings have had only one test against measurement (Sakano et al., arXiv:1205.3005)."}, "notes": ["The bands, and so the gap, were made self-consistent with spin–orbit coupling, with no atom moved.", "The crystal has an inversion, which with time reversal keeps every level twofold, so no band's spins are split.", "Coordinates of k are in the reciprocal axes of the conventional cell.", "The remaining notes are on the crystal's structure and ground state.", "Rough estimates, from structures that learned potentials relaxed, put some other structures of this formula higher, and DFT didn't calculate them.", "Nearly all the compounds of Po from which the hull is built are copies of like elements' compounds, so a missing competing phase is likelier than usual."], "caution": "The crystal's structure or ground state is in some doubt; see the notes after the results.", "values": {"r²SCAN_gap_without_the_coupling_eV": 2.26, "r²SCAN_gap_with_the_coupling_eV": 2.58, "valence_top_at": "zone-boundary point k = (0, 0, 1)", "conduction_bottom_at": "near k = (0.51, 0, 0.01)", "valence_spin_splitting_meV": 0, "valence_spin_splitting_coefficient_α_eV_Å": 0, "conduction_spin_splitting_meV": 0, "conduction_spin_splitting_coefficient_α_eV_Å": 0}, "structure": {"cell": {"a": 7.474, "c": 8.367}, "sites": [["Rb", "4d", 0, 0.5, 0.25], ["Po", "2a", 0, 0, 0], ["Cl", "8h", 0.253, 0.253, 0]], "relaxed_in": "r²SCAN+rVV10", "starting_structure": "a guess, made by putting other elements into another crystal's structure, with its cell estimated from like compounds, by learned potentials and a fit to DFT's volumes"}, "ground_state": {"method": "r²SCAN+rVV10", "program": "dft", "energy_above_hull_meV_per_atom": 49, "magnetic_order": "none"}, "notes_on_the_results": {"notes": ["Without the coupling, neither edge is a threefold level that lies clear of the other bands, so no split-off energy is given.", "The remaining notes are on the crystal's structure and ground state.", "One compound that might be among its lowest competing phases, Rb₅Po₆Cl₁₆ (structure by analogy, space group P4/mbm, with 54 atoms in its primitive cell), went uncalculated, so the energy above the hull may be too low.", "Spin–orbit coupling narrows the gap in r²SCAN+rVV10 little, if at all. In our tests on such compounds of Pb, Bi or Po, that gap was typically 20 to 30% narrower than HSE06's, which may itself be too wide."]}, "run_times": {"this_property": ["r²SCAN single point, 2 runs (7 atoms): 2 s (45 k-points) and 4 s (192 k-points) on 4 vCPUs (AMD EPYC).", "r²SCAN single point with band energies, 3 runs (7 atoms, 45 k-points): from 3 s (bands at 27 k-points) to 4 s (bands at 35 k-points) on 4 vCPUs (AMD EPYC), summing to 10 s.", "r²SCAN+SOC single point with band energies (7 atoms, 45 k-points, with a search for the band edges over many further k-points): 47 s on 16 vCPUs (Intel Xeon).", "Together these used 14 vCPU-minutes."]}}